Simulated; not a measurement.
{"formula": "Mg3BiSb", "space_group": "P-1", "property": "Bader charges", "method": {"name": "r²SCAN+rVV10, with Bader's analysis of the density", "program": "our DFT code", "known_error": "In our tests on over 100 crystals, our DFT code's and VASP's mean charges of an element differed by 0.01 e in the median, and by about 0.3 e at most, in perchlorates, where our DFT code's match a calculation with all the electrons."}, "notes": ["A Bader charge is not an oxidation state: in a salt it's usually smaller, and in an alloy it also counts how the atoms share the space.", "Our own script averages the atoms' charges, and gives any maximum of the density on a bond between two like atoms of a non-metal or metalloid to those atoms.", "The values leave out spin–orbit coupling.", "The remaining notes are on the crystal's structure and ground state.", "The ground state's two gaps alone don't show whether spin–orbit coupling has inverted the bands.", "Without spin–orbit coupling, the gap in r²SCAN+rVV10 of a compound of Pb, Bi or Po can be far wider than the real one, as it is in PbTe and Bi₂Te₃.", "With spin–orbit coupling a gap in r²SCAN+rVV10 is usually too narrow, unless the bands are inverted, so it needn't be nearer the real one than the gap without."], "caution": "The crystal's structure or ground state is in some doubt; see the notes after the results.", "structure": {"cell": {"a": 4.665, "b": 8.217, "c": 8.301, "alpha": 98.52, "beta": 90, "gamma": 106.22}, "sites": [["Mg", "2i", 0.0633, 0.1175, 0.2058], ["Mg", "2i", 0.1855, 0.3672, 0.5774], ["Mg", "2i", 0.3106, 0.6279, 0.9344], ["Bi", "2i", 0.1276, 0.2456, 0.8872], ["Sb", "2i", 0.3662, 0.7381, 0.6186]], "relaxed_in": "r²SCAN+rVV10", "starting_structure": "a calculated one from the Alexandria database"}, "values": {"mean_charges_e": {"Mg": 1.55, "Bi": -2.3, "Sb": -2.34}, "mean_basin_volumes_Å3": {"Mg": 8.1, "Bi": 63.6, "Sb": 63.0}}, "ground_state": {"method": "r²SCAN+rVV10", "program": "our DFT code", "energy_above_hull_meV_per_atom": 20, "magnetic_order": "none"}, "notes_on_the_results": {"notes": ["The remaining notes are on the crystal's structure and ground state.", "Another structure of this formula, one from the Materials Project in space group P3m1, lies 14 meV per atom below the crystal."]}, "run_times": {"this_property": ["Our DFT code, r²SCAN+rVV10 single point with Bader charges (10 atoms, 128 k-points): 13 s on 16 vCPUs (AMD EPYC)."]}}